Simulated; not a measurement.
{"formula": "AuCl3", "space_group": "P2_1/c", "property": "relaxed structure and ground state", "method": {"name": "optB86b-vdW", "program": "VASP 6.6.1", "in_general": "The crystal is relaxed with density functional theory in VASP, a plane-wave PAW code, using optB86b-vdW, a nonlocal van der Waals functional, with spin. DFT starts from a learned potential's guess (PET-MAD or PET-OMat) where that lies near the starting structure, and from the starting structure too where the guess goes far. A few collinear magnetic orders are tried wherever a moment survives, and the relaxation keeps the starting symmetry unless such an order lowers it. All this is at 0 K, for perfectly ordered crystals, without zero-point energy, spin–orbit coupling or a Hubbard U. VASP gives the energies, forces and stresses, and our own optimiser moves the atoms and the cell, with the stress corrected for the finite cutoff."}, "structure": {"cell": {"a": 6.454, "b": 11.011, "c": 6.41, "beta": 113.53}, "sites": [["Au", "4e", 0.0375, 0.0881, 0.2385], ["Cl", "4e", 0.2008, 0.6595, 0.1052], ["Cl", "4e", 0.2662, 0.0063, 0.0621], ["Cl", "4e", 0.3387, 0.1732, 0.525]], "relaxed_in": "optB86b-vdW", "starting_structure": "a measured one from the Crystallography Open Database", "before_relaxation": {"space_group": "P2_1/c", "cell": {"a": 6.57, "b": 11.04, "c": 6.44, "beta": 113.3}, "sites": [["Au", "4e", 0.0415, 0.0868, 0.2337], ["Cl", "4e", 0.18, 0.662, 0.105], ["Cl", "4e", 0.258, 0.003, 0.059], ["Cl", "4e", 0.335, 0.169, 0.509]]}}, "values": {"volume_Å3_per_atom": 26.1, "density_g_per_cm3": 4.82, "formation_energy_eV_per_atom": -0.428, "band_gap_eV": 1.08, "least_direct_gap_eV": 1.17, "magnetic_order": "none"}, "measured": ["Measured at an unlisted temperature: a = 6.570 Å, b = 11.040 Å, c = 6.440 Å and β = 113.30° (Clark et al., Acta Crystallographica, 1958; COD 2310075). The relaxed volume is 2.6% smaller. In the measured cell, the relaxed fractional coordinates put every atom within 0.14 Å of its measured place."], "notes_on_the_results": {"notes": ["Relaxed AuCl₃: space group P2_1/c, 16 atoms in the primitive cell, 26.10 Å³ per atom, 4.82 g/cm³", "Neighbours: Au has 4 Cl (2 at 2.28 and 2 at 2.37 Å) [AuCl₄ square, angles 85 to 93°]. Cl1 has 1 Au at 2.28 Å. Cl2 has 2 Au at 2.37 Å (95° apart). Cl3 has 1 Au at 2.28 Å. The shortest Au–Au distance is 3.49 Å.", "The strongest bonds, judged by their lengths, form separate Au₂Cl₆ groups, and the shortest contact between those is Cl–Cl at 3.40 Å.", "DFT ends in this structure both from the starting structure and from a learned potential's guess.", "Formation energy: −0.428 eV per atom, from fcc Au (space group Fm-3m) and Cl₂ molecules.", "Magnetism: no moments survive from a start with parallel spins.", "Band gap (optB86b-vdW): 1.08 eV, indirect, from the zone-boundary point k = (0.5, 0, 0) to a point near k = (0.56, 0, −0.39). The least direct gap is 1.17 eV, at a point near k = (0.56, 0, −0.23). Here k is in the reciprocal axes of the conventional cell."]}, "run_times": {"this_calculation": ["VASP, optB86b-vdW single point, 2 runs (16 atoms, 12 k-points, spin-polarised, light settings): 62 to 96 s each on 32 vCPUs (AMD EPYC).", "The learned potential PET-OMat, finite-difference Hessian to precondition DFT's relaxation, 3 runs (16 atoms): 10 to 12 s each on 4 vCPUs (AMD EPYC), summing to 32 s.", "VASP, optB86b-vdW relaxation, 3 runs (16 atoms): from 3.2 min (8 k-points, 5 steps) to 5.5 min (12 k-points, 7 steps) on 32 vCPUs (AMD EPYC), summing to 13 min.", "VASP, optB86b-vdW single point with band energies (16 atoms, 24 k-points, bands at 158 k-points): 5.2 min on 32 vCPUs (AMD EPYC).", "Together these used 11 vCPU-hours."]}}